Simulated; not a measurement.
{"formula": "RhPSe", "space_group": "P2_13", "property": "point defect", "of": {"defect": "S on Se's site"}, "method": {"name": "HSE06 supercell at one k-point, with the atoms held where r²SCAN left them after a search in PBEsol, and corrected for its size", "program": "VASP 6.6.1, with our DFT code for the band gap and the permittivities, and pydefect 0.10.1 for the correction", "known_error": "This sort of defect wasn't checked systematically, but donors' levels deeper than 0.1 eV were 0.3 eV from measured ones on average, and anion vacancies' 0.5 eV."}, "notes": ["VASP then ran HSE06 on one of the defect's structures and on the perfect cell, with the atoms held. Those are the states that were stable in r²SCAN or might become so, and the hybrid hasn't tested any other charge. The valence-band top is the perfect cell's highest level, moved by r²SCAN's step from its k-point to the true top, and the gap of 1.8 eV is HSE06's by our DFT code.", "An electron that might trap itself beside it wasn't sought. Only the nearest neighbours are listed, so longer bonds may be left out.", "The remaining notes are on the crystal's structure and ground state.", "A real form can lie above another if it is made at high pressure or temperature. DFT can also misrank two forms, as r²SCAN puts rutile above anatase, and hcp Co above bcc.", "The gap in r²SCAN is typically 20 to 30% too narrow, by our tests."], "structure": {"cell": {"a": 5.826}, "sites": [["Rh", "4a", 0.0138, 0.0138, 0.0138], ["P", "4a", 0.6135, 0.6135, 0.6135], ["Se", "4a", 0.3847, 0.3847, 0.3847]], "relaxed_in": "r²SCAN", "starting_structure": "a calculated one from the Materials Project"}, "values": {"host_band_gap_eV": 1.85, "stable_charges": [0], "transition_levels": []}, "ground_state": {"method": "r²SCAN", "program": "our DFT code", "energy_above_hull_meV_per_atom": 20, "magnetic_order": "none"}, "notes_on_the_results": {"notes": ["Charges from +2 to −2 were calculated, in a supercell of 48 atoms whose images lie 10.1 Å apart. There, at one mean-value k-point, away from Γ, VASP relaxed 15 defect structures with PBEsol, and then, with r²SCAN, the best at each charge that the defect held. A relaxation stops, often at its first step in the second functional, once it is predicted to gain under 4 meV more in the first or 8 meV in the second, and that gain is counted. One that runs out of steps may have up to 50 meV left. The size correction (after Kumagai and Oba) uses a static permittivity of 20.", "The defect is neutral at every Fermi level, with no level found in the gap. No positive state was found to be stable in the gap. No negative state was found to be stable in the gap.", "Counting from the valence-band top, the study from r²SCAN's energies, in the same gap, has no level in the gap.", "At a charge of 0, it has 1 P at 2.20 Å and 3 Rh at 2.47 Å, where Se had 1 P at 2.31 Å and 3 Rh at 2.51 Å.", "The remaining notes are on the crystal's structure and ground state.", "The crystal lies 20 meV per atom above another structure of this formula, one from Alexandria in space group Pca2_1."]}, "run_times": {"this_property": ["Our DFT code, r²SCAN single point (12 atoms, 54 k-points): 7 s on 4 vCPUs (AMD EPYC).", "Our DFT code, HSE06 single point with band energies (12 atoms, 5×5×5 k-mesh, bands at 3 k-points): 1.7 min on 16 vCPUs (AMD EPYC).", "Our DFT code, r²SCAN single point with band energies (12 atoms, 5×5×5 k-mesh, bands at 4 k-points): 11 s on 4 vCPUs (AMD EPYC).", "Our DFT code, r²SCAN DFPT Γ-point phonons, permittivity and Born charges with their ground state (12 atoms, 5×5×5 k-mesh, further k-points of its own for the field's response): 39 s on 16 vCPUs (AMD EPYC).", "pydefect, finite-size charge corrections, 12 runs: 2 s each on 4 vCPUs (AMD EPYC), summing to 24 s.", "Its runs, timed or not, include those on the perfect crystal, and the semilocal search for the defect's structures."]}}